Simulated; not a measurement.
{"property": "core-level binding energies and their shifts (XPS)", "surface": "TiN(111), with a full layer of O in the places of the next N, and H on one O in three", "species": "XeF2 (xenon difluoride), after a reaction on the surface. It is split into Xe (with no bond to the surface) and 2 × F (bonded to the surface's Ti). Within the adsorbate 2 Xe–F bonds opened. Within the slab 3 Ti–N bonds opened.", "structure_from": "r²SCAN+rVV10 in our DFT code relaxed it, after a search with a learned potential. That search was for the whole adsorbate and met this product on the way, so other products may lie lower, and the barrier to it wasn't calculated. In that functional it lies at -6.87 eV from the clean slab and the free adsorbate.", "series": ["Core levels of the products of the adsorption of fluorinating gases on TiN(111), with a full layer of O in the places of the next N, and H on one O in three, changing the gas", "Core levels of the products of the adsorption of XeF2 on the metals, nitrides and oxides that meet in selective deposition, changing the surface", "Core levels of the products of the adsorption of XeF2 on TiN(111), changing how the surface is ended"], "slab": "The slab was cut from the bulk crystal, with 7 atomic layers, of which 4 are Ti. The lowest 3 are held at the bulk's places. A held layer of O covers its back. Here its cell has 48 Ti, 36 N, 24 O, 4 H, Xe and 2 F in all, on 0.93 nm², which makes 1.08 of the added species per nm². The full, ordered layer is an idealised ending.", "definition": "A binding energy is the energy that takes one electron out of that atom's core shell, with the other electrons relaxed and the nuclei held, as in the main line of an X-ray photoelectron spectrum (XPS). It counts from the Fermi level. For a shift from a gas, the clean face's work function is added. A shift is this line less the other, so that a positive one is a higher binding energy. Its initial-state part is the change in the depth of the shell's Kohn–Sham level without a hole, and its final-state part is the rest, which is negative where the hole is better screened. Satellites, multiplets and vibrations are left out.", "method": "Plane-wave PAW DFT in VASP 6.6.1, in r²SCAN, RPBE and PBEsol, all on that one structure, with a cutoff of 450 eV, real-space projectors, Gaussian smearing of 0.15 eV, a shifted 3×3 mesh, and the Coulomb kernel cut off across the vacuum. The PAW files are Ti_sv, N_GW, O, H, Xe_GW and F. Each energy is the difference of two self-consistent total energies, with and without the hole (ΔSCF). The hole is spherical and has no spin, and the rest of the core is frozen. The runs have no spin. The electron goes to the Fermi level. Our own classical correction, for a charge and its mirror image with the calculated dipole, takes out the repulsion of the hole's periodic images. Charges are Bader's, from critic2, and count the hole's own. They're only a rough guide to a shift, since a hole makes its atom's basin swell, and the border between two atoms of one element moves easily. So a species' gain of Bader electrons overstates what the hole draws from the slab, most of all where its atom is bonded to the surface. A bond here is a distance within about 0.4 Å of the sum of two covalent radii.", "scale": "The calculation gives only differences, so each functional is made to match one measured line of each element, which no shift depends on: F 1s at 694.31 eV in HF gas (as given by Beach, 1985); Xe 3d5/2 at 676.7 eV in Xe gas (as given by Schippers et al., 2014); Ti 2p3/2 at 453.8 eV from the Fermi level in titanium (as given by the X-Ray Data Booklet); N 1s at 405.52 eV in NH3 gas (as given by Jana and Herbert, 2023).", "known_errors": "Our lab check was on faces of metals, clean and with atoms or small molecules. r²SCAN missed 19 measured shifts of the substrate's own top atoms by 0.07 eV on average, or 20% of their mean size (RPBE by 0.06 eV and PBEsol by 0.06 eV), and by 0.1 at most, and had the right sign in 15 of the 15 of 0.2 eV or more. It missed 34 binding energies by 0.20 eV on average, or 0.05% (RPBE by 0.26 eV and PBEsol by 0.27 eV), and by 0.7 at most. In a change of those from one species or surface to another it missed by 0.29 eV, or 23% of the changes' mean size. That met our own marks. It had no case like this one, with such a species on this sort of substrate, so these values' errors may be larger. The scale of Ti is set in a metallic crystal, and carries over to other materials less well. On such scales r²SCAN's binding energies of gases were off from measurements by -0.1 to +0.1 eV for Sn, -1.2 to -0.3 eV for Ti, -1.1 to -0.3 eV for Cr, +0.3 to +0.4 eV for Fe and +0.2 to +0.9 eV for Co (at most 0.3%), and no other element was tested. A distance between such a line and another element's has that error too, and shifts between like compounds should be surer. On the molecules by which we chose the PAW files, r²SCAN's shifts differed on average from those of all-electron PySCF, whose whole core relaxes, by 0.03 eV for F (3%; 8 molecules; 0.01 eV in the final-state part alone), 0.04 eV for Xe (1%; 2 molecules; 0.05 eV in the final-state part alone), 0.09 eV for Ti (3%; 3 molecules; 0.10 eV in the final-state part alone) and 0.04 eV for N (1%; 8 molecules; 0.02 eV in the final-state part alone). In tests on Al, Cu or Ru, a line moved by 0.02 eV on average and 0.07 at most with the holes twice as far apart, at the same coverage (6 holes, in PBEsol); by 0.01 eV on average and 0.02 at most with a finer k-mesh (6 holes, in PBEsol); by 0.04 eV on average and 0.14 at most with a cutoff of 600 eV and exact projectors (6 holes, in r²SCAN). At the top of a tall species the holes' distance moved one by 0.11 eV. No thicker slab of a metal was tested. No shift of a surface species from a free molecule was checked against measurements, and such a one also has the error of the face's vacuum level. The lines are for this coverage, and include the field of the species in the other cells. In three PBEsol tests outside metals, a quarter of the coverage moved a line by 0.14 to 0.37 eV, or 14 to 27% of the species' change to the vacuum level. A line also depends on its structure: bonds 0.02 Å shorter moved one molecule's Hf 4f by 0.22 eV.", "substrate": {"about": "Its own lines are of a hole in a supercell of 128 atoms of the bulk crystal, at the slab's calculated lattice. The scales' crystals have lattices of their own, so even a pure metal's line can differ a little from the one that sets its scale.", "binding_energy_eV": {"Ti 2p3/2": {"r²SCAN": 454.73, "RPBE": 454.75, "PBEsol": 454.76}, "N 1s": {"r²SCAN": 397.22, "RPBE": 397.22, "PBEsol": 397.43}}, "clean_face's_work_function_eV": {"r²SCAN": 3.48, "RPBE": 3.35, "PBEsol": 3.56}, "work_function_with_the_species_in_r²SCAN_eV": 4.41}, "lines": [{"line": "F 1s", "atom": "F1", "which_is": "F, bonded to Ti of the surface", "atoms_like_it_with_itself": 2, "bond_lengths_ang": {"surface Ti": [1.8]}, "height_over_the_clean_face's_outermost_heavy_atom_ang": 2.4, "binding_energy_eV": {"r²SCAN": 684.75, "RPBE": 684.64, "PBEsol": 684.7}, "shifts": [{"from": "free XeF2's F bonded to Xe", "eV": {"r²SCAN": -3.11, "RPBE": -3.28, "PBEsol": -3.2}, "initial-state_part_in_r²SCAN_eV": -1.16, "final-state_part_in_r²SCAN_eV": -1.95}], "in_r²SCAN": {"bader_charge_without_and_with_the_hole_e": [-0.66, 0.01], "species'_gain_of_bader_electrons_with_the_hole": 0.36, "range_of_the_like_atoms'_initial-state_shifts_from_this_one_eV": [0.0, 0.1], "correction_for_the_hole's_images_already_included_eV": -0.13}}, {"line": "Xe 3d5/2", "atom": "Xe2", "which_is": "Xe (which has no bond to the surface)", "atoms_like_it_with_itself": 1, "height_over_the_clean_face's_outermost_heavy_atom_ang": 3.3, "doubt": "With a hole in every cell the work function is under 2 eV, so the species probably draws too many electrons. In one such test, putting the holes twice as far apart cut those by 30%, and the line by 0.11 eV.", "binding_energy_eV": {"r²SCAN": 671.39, "RPBE": 671.49, "PBEsol": 671.32}, "shifts": [{"from": "free XeF2's Xe bonded to 2 F", "eV": {"r²SCAN": -4.75, "RPBE": -4.63, "PBEsol": -4.61}, "initial-state_part_in_r²SCAN_eV": -3.66, "final-state_part_in_r²SCAN_eV": -1.09}], "in_r²SCAN": {"bader_charge_without_and_with_the_hole_e": [0.03, 0.89], "species'_gain_of_bader_electrons_with_the_hole": 0.25, "correction_for_the_hole's_images_already_included_eV": -0.47}}, {"line": "Ti 2p3/2", "atom": "Ti3", "which_is": "surface Ti bonded to 3 O, and to 2 F of the species", "atoms_like_it_with_itself": 1, "bond_lengths_ang": {"O": [1.83, 1.84, 2.27], "species F": [1.8, 1.82]}, "height_over_the_clean_face's_outermost_heavy_atom_ang": 1.0, "binding_energy_eV": {"r²SCAN": 456.48, "RPBE": 456.35, "PBEsol": 456.32}, "shifts": [{"from": "the substrate's own line", "eV": {"r²SCAN": 1.76, "RPBE": 1.6, "PBEsol": 1.56}, "initial-state_part_in_r²SCAN_eV": 1.76, "final-state_part_in_r²SCAN_eV": 0.0}], "in_r²SCAN": {"bader_charge_without_and_with_the_hole_e": [2.32, 1.96], "correction_for_the_hole's_images_already_included_eV": 0.0}}], "agreement_of_the_functionals": {"shifts_whose_sign_they_agree_on": 3, "shifts_whose_sign_they_disagree_on": 0, "their_mean_span": "0.17 eV, or 5% of the shifts' mean size"}, "clean_face's_top_atoms'_binding_energies_in_r²SCAN_eV": ["Ti bonded to 3 O and 3 N, 1.1 Å deep: 455.04", "Ti bonded to 6 N, 3.6 Å deep: 454.60"], "structure": {"about": "In Å, with z along the outward normal. The atoms with lines are numbered, and the rest of the species and the slab's nearest atoms follow.", "cell_ang": [[10.347, 0.0, 0.0], [-5.174, 8.961, 0.0], [0.0, 0.0, 23.0]], "atoms": ["F1 0.00 0.00 0.00", "Xe2 -0.70 3.40 0.91", "Ti3 -1.12 0.05 -1.41", "F -2.59 0.07 -0.34", "O -1.60 -1.44 -2.37", "H -4.05 0.05 -1.44", "O -1.59 1.55 -2.38", "H 1.43 0.05 -1.46", "O 0.96 0.06 -2.31", "O -4.22 0.05 -2.39", "H -1.59 4.50 -1.43", "Ti -3.28 -1.45 -3.55", "Ti -3.27 1.57 -3.54"]}, "run_times": ["the ground state of a slab in VASP, in PBEsol and then RPBE and then r²SCAN (115 atoms): 2,780 s on 16 vCPUs (AMD EPYC).", "a core hole of a slab in VASP, in PBEsol and then RPBE and then r²SCAN, 3 runs (115 atoms): 4,204 to 6,174 s each on 16 vCPUs (AMD EPYC)."]}